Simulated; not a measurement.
{"formula": "Ag2HgSnTeSe3", "space_group": "Cm", "property": "surface energy and work function", "of": {"face": "(1 1 -1)", "terminations": ["half a plane of Hg, with Se at 0.59 Å beneath it as cut", "half a plane of Hg, with Se at 0.78 Å beneath it as cut"]}, "method": {"name": "r²SCAN+rVV10 on a slab", "program": "dft"}, "notes": ["The cut leaves half of one plane on each side, and a face that ends in a whole plane can have very different values.", "The cut breaks 4.7 Ag–Se (2.61 to 2.65 Å), 3.5 Hg–Se (2.70 to 2.74 Å) and 1.2 Hg–Te (2.77 Å) bonds per nm², for the two new faces together.", "The slab's two sides differ, so its energy and stress are their means, and any pair of numbers is in the order of the terminations.", "The slab is bare and stoichiometric. A learned potential (PET-OMat) chose its cut and starting positions, from which r²SCAN+rVV10 relaxed it, with its middle held.", "The values leave out spin–orbit coupling.", "The remaining notes are on the crystal's structure and ground state.", "r²SCAN+rVV10 puts Cu's and Ag's filled d levels too high, so such a compound's gap is typically 0.6 to 1.1 eV too narrow, and can close."], "caution": "Some of these results are doubtful; see the notes after them.", "values": {"mean_surface_energy_J_per_m2": null, "work_function_eV": null}, "structure": {"cell": {"a": 8.707, "b": 8.533, "c": 7.527, "beta": 124.39}, "sites": [["Ag", "4b", 0, 0.227, 0], ["Hg", "2a", 0.4573, 0, 0.4825], ["Sn", "2a", 0.9608, 0, 0.482], ["Te", "2a", 0.3457, 0, 0.7621], ["Se", "2a", 0.8391, 0, 0.7203], ["Se", "4b", 0.3599, 0.2592, 0.2341]], "relaxed_in": "r²SCAN+rVV10", "starting_structure": "a calculated one from the Open Quantum Materials Database", "slab": {"atoms": 48, "thickness_A": 16.3, "surface_cell": {"a": 7.54, "b": 11.59, "gamma": 104.1}}}, "ground_state": {"method": "r²SCAN+rVV10", "program": "dft", "energy_above_hull_meV_per_atom": 33, "magnetic_order": "none"}, "notes_on_the_results": {"notes": ["More than 3.5 Å below the face, neighbouring atoms move 0.6 Å against each other as the slab relaxes, so it may no longer be a piece of this crystal. So its figures are unreliable, and none is given as a value."], "on_the_method": {"known_error": "None applies, since it gives no value."}}, "run_times": {"this_property": ["The learned potential PET-OMat, first guess at the structure, which DFT may not use (8 atoms): 6 s on 4 vCPUs (AMD EPYC).", "The learned potential PET-OMat, screening and relaxations of candidate slabs, 3 runs (at most 112 atoms): from 47 s (1 face) to 3.9 min (14 faces) on 16 vCPUs, summing to 5.5 min.", "r²SCAN+rVV10 relaxation in a fixed cell, 4 runs (cell with vacuum): from 1.9 min (24 atoms, 36 k-points, 6 steps) to 5.1 min (48 atoms, 20 k-points, 8 steps) on 16 vCPUs (AMD EPYC), summing to 17 min.", "r²SCAN+rVV10 single point, 7 runs: from 43 s (8 atoms, 891 k-points) to 3.6 min (48 atoms, 40 k-points, cell with vacuum) on 16 vCPUs (AMD EPYC), summing to 17 min.", "r²SCAN+rVV10 single point with band energies, 3 runs (cell with vacuum): from 2.6 min (24 atoms, 81 k-points, bands at 20 k-points) to 4.3 min (48 atoms, 40 k-points, bands at 17 k-points) on 16 vCPUs (AMD EPYC), summing to 11 min.", "Together these used 13 vCPU-hours.", "These runs were for 4 cuts of its faces together."]}}